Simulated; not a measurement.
{"formula": "Na3RhH6", "space_group": "Pnma", "property": "band gap under pressure", "method": {"name": "r²SCAN, from cells of slightly less and more volume with the shape and atoms relaxed, at 0 K", "program": "dft", "known_error": "In our tests of r²SCAN on nine mostly stiff crystals without moments, the gap's dE/d ln V was on average 1.0 eV from the measured one and its dE/dP 7 meV per GPa, though a soft crystal's error per GPa can be many times that."}, "notes": ["The remaining notes are on the crystal's structure and ground state.", "The gap in r²SCAN is typically 20 to 30% too narrow, by our tests."], "structure": {"cell": {"a": 9.262, "b": 5.199, "c": 9.531}, "sites": [["Na", "4c", 0.0448, 0.25, 0.1272], ["Na", "4c", 0.2183, 0.25, 0.7505], ["Na", "4c", 0.397, 0.25, 0.0326], ["Rh", "4c", 0.2215, 0.25, 0.3996], ["H", "4c", 0.1263, 0.25, 0.545], ["H", "4c", 0.3118, 0.25, 0.25], ["H", "8d", 0.1093, 0.0308, 0.3372], ["H", "8d", 0.1694, 0.5225, 0.9635]], "relaxed_in": "r²SCAN", "starting_structure": "a calculated one from the Materials Project"}, "values": {"gap_slope_with_pressure_meV_per_GPa": 35.7, "gap_slope_with_log_volume_eV": -1.08, "least_direct_gap_slope_with_log_volume_eV": -1.08, "hydrostatic_bulk_modulus_GPa": 30.3}, "ground_state": {"method": "r²SCAN", "program": "dft", "energy_above_hull_meV_per_atom": 0, "band_gap_eV": 3.48, "magnetic_order": "none"}, "notes_on_the_results": {"notes": ["With 2% less and more volume (steps of 0.02 in ln V), and the shape and atoms relaxed, the pressure changes by +0.64 and −0.58 GPa, which is a bulk modulus of 30.3 GPa. Each 1% of volume changes a by 0.38%, b by 0.35% and c by 0.26%.", "The r²SCAN gap changes by +22 meV when squeezed and by −21 meV when stretched, so dE/d ln V is −1.08 eV and dE/dP is 35.7 meV per GPa.", "The gap stays direct, so the least direct gap has nearly the same slope."]}, "run_times": {"this_property": ["r²SCAN relaxation in a fixed cell, 6 runs (40 atoms, 90 k-points): from 14 s (2 steps) to 28 s (4 steps) on 16 vCPUs (AMD EPYC), summing to 2.0 min.", "r²SCAN single point with band energies, 3 runs (40 atoms, 24 k-points, bands at 55 k-points): 9 to 14 s each on 16 vCPUs, summing to 35 s.", "Together these used 42 vCPU-minutes."]}}